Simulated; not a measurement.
{"formula": "MgIrPdZn", "space_group": "Pmmm", "property": "orbital make-up of the electronic states", "method": {"name": "r²SCAN, with Löwdin's projections of the states", "program": "our DFT code", "known_error": "In our tests on 61 crystals, our DFT code and VASP agreed within 0.05 eV on a centre and 1 point on a share nine times in ten, but another choice of orbitals often changes a share by 10 to 60% of itself, and typically moves a centre by 0.1 eV, or by 0.3 for an early metal's d and 0.7 for a metal's p."}, "notes": ["Our DFT code projects the states on free atoms' orbitals, made orthogonal by Löwdin's method, and our own script averages over energy, so counts and shares are approximate.", "A shell's centre is the mean energy of the middle 80% of its filled states, over all its element's atoms, and its marks are the means around their 10% and 90% points. Its count includes its share of the bonds, so a formally empty shell has one too.", "In our tests against measurement (in arXiv:1505.05245 and arXiv:2007.11150), r²SCAN put the d states of Zn and Cd 1.6 to 3.2 eV too high.", "Energies are from the Fermi level, and states are counted down to −12 eV, or −17 for Zn 3d. A shell may have gaps between its marks, so its centre is a mean and needn't be a level. Weight in a distant band can pull a mark far out, and the centre too.", "Densities of states are of both spins, and are converged to about 5%, except beside narrow peaks and in dips. Those at the Fermi level are averaged over about 0.1 eV, so beside a steep edge they take in its tail.", "These states are calculated without spin–orbit coupling, which would split Ir 5d."], "caution": "Some of these results are doubtful; see the notes after them.", "values": {"filled_shells": {"Ir 5d": {"electrons_per_atom": 8.6, "centre_eV": -2.08, "lower_mark_eV": -4.5, "upper_mark_eV": -0.7}, "Pd 4d": {"electrons_per_atom": 9.6, "centre_eV": -3.03, "lower_mark_eV": -4.7, "upper_mark_eV": -1.4}, "Zn 3d": {"electrons_per_atom": 10.0, "centre_eV": -6.85, "lower_mark_eV": -7.1, "upper_mark_eV": -6.0}}, "states_at_the_fermi_level_per_eV_per_atom": 0.25, "mean_states_per_eV_per_atom_in_ranges_from_the_fermi_level": {"−1.5 to 0 eV": 0.91, "−0.3 to 0 eV": 0.3, "0 to 0.3 eV": 0.22, "0 to 1.5 eV": 0.23}, "shares_at_the_fermi_level_percent": {"Ir 5d": 42, "Pd 4d": 14, "Zn 3d": 1, "the rest": 43}, "states_at_the_fermi_level_per_eV_per_atom_of_its_element": {"Ir 5d": 0.43, "Pd 4d": 0.14, "Zn 3d": 0.014}}, "structure": {"cell": {"a": 3.126, "b": 4.226, "c": 4.313}, "sites": [["Mg", "1a", 0, 0, 0], ["Ir", "1d", 0.5, 0, 0.5], ["Pd", "1f", 0.5, 0.5, 0], ["Zn", "1g", 0, 0.5, 0.5]], "relaxed_in": "r²SCAN", "starting_structure": "a calculated one from the Alexandria database"}, "ground_state": {"method": "r²SCAN", "program": "our DFT code", "energy_above_hull_meV_per_atom": 11, "magnetic_order": "none"}, "notes_on_the_results": {"notes": ["Within 1.5 eV of the Fermi level the density of states, per eV and atom and averaged over about 0.1 eV, is highest (1.47) at −1.45 eV. Within 1.5 eV of the Fermi level it is lowest (0.14) at +0.50 eV.", "The rest of the states lies in shells that aren't named, such as most elements' outer s, or in no orbital, as between the atoms. At the Fermi level it is so large that the named shells are a poor description. Most metals' empty p shells aren't projected on, so their neighbours' counts and shares take in part of that weight."]}, "run_times": {"this_property": ["Our DFT code, r²SCAN single point with density of states (4 atoms, 792 k-points, 5,040-point k-mesh for the density of states): 31 s on 4 vCPUs (AMD EPYC)."]}}